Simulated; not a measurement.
{"formula": "SrY4Se6", "space_group": "Cmcm", "property": "orbital make-up of the electronic states", "method": {"name": "r²SCAN+rVV10, with Löwdin's projections of the states", "program": "our DFT code", "known_error": "In our tests on 61 crystals, our DFT code and VASP agreed within 0.05 eV on a centre and 1 point on a share nine times in ten, but another choice of orbitals often changes a share by 10 to 60% of itself, and typically moves a centre by 0.1 eV, or by 0.3 for an early metal's d and 0.7 for a metal's p."}, "notes": ["Our DFT code projects the states on free atoms' orbitals, made orthogonal by Löwdin's method, and our own script averages over energy, so counts and shares are approximate.", "A shell's centre is the mean energy of the middle 80% of its filled states, over all its element's atoms, and its marks are the means around their 10% and 90% points. Its count includes its share of the bonds, so a formally empty shell has one too.", "Energies are from the Fermi level, and states are counted down to −17 eV. A shell may have gaps between its marks, so its centre is a mean and needn't be a level. Weight in a distant band can pull a mark far out, and the centre too.", "Densities of states are of both spins, and are converged to about 5%, except beside narrow peaks and in dips. Those at the Fermi level are averaged over about 0.1 eV, so beside a steep edge they take in its tail.", "The rest of the states lies in shells that aren't named, such as most elements' outer s, or in no orbital, as between the atoms. Most metals' empty p shells aren't projected on, so their neighbours' counts and shares take in part of that weight.", "The empty d shell of Sr is projected on for the shares, and not for the counts.", "The d shells of Sr and Y are wide enough to take in part of the neighbours' states, so their weight in the filled states and at the Fermi level can be too high.", "These states are calculated without spin–orbit coupling, which would split Se 4p."], "structure": {"cell": {"a": 4.084, "b": 13.414, "c": 20.907}, "sites": [["Sr", "4c", 0, 0.1595, 0.25], ["Y", "8f", 0, 0.0926, 0.6281], ["Y", "8f", 0, 0.3614, 0.5394], ["Se", "4a", 0, 0, 0], ["Se", "4c", 0, 0.8263, 0.25], ["Se", "8f", 0, 0.2696, 0.0873], ["Se", "8f", 0, 0.4549, 0.661]], "relaxed_in": "r²SCAN+rVV10", "starting_structure": "a calculated one from the Alexandria database"}, "values": {"filled_shells": {"Y 4d": {"electrons_per_atom": 2.0, "centre_eV": null, "lower_mark_eV": null, "upper_mark_eV": -0.4}, "Se 4p": {"electrons_per_atom": 4.8, "centre_eV": -4.27, "lower_mark_eV": -5.8, "upper_mark_eV": -2.8}}, "states_at_the_fermi_level_per_eV_per_atom": 0.3, "mean_states_per_eV_per_atom_in_ranges_from_the_fermi_level": {"−1.5 to 0 eV": 0.12, "−0.3 to 0 eV": 0.27, "0 to 0.3 eV": 0.35, "0 to 1.5 eV": 0.45}, "shares_at_the_fermi_level_percent": {"Y 4d": 80, "Se 4p": 11, "Sr 4d": 2, "the rest": 6}, "states_at_the_fermi_level_per_eV_per_atom_of_its_element": {"Sr 4d": 0.064, "Y 4d": 0.65, "Se 4p": 0.061}}, "ground_state": {"method": "r²SCAN+rVV10", "program": "our DFT code", "energy_above_hull_meV_per_atom": 25, "magnetic_order": "none"}, "notes_on_the_results": {"notes": ["Part of Y 4d lies far down, among the s bands, which pull its lower mark down to −11.5 eV, and can pull its centre too, which comes out at −4.31 eV, so neither is given as a value.", "Within 1.5 eV of the Fermi level the density of states, per eV and atom and averaged over about 0.1 eV, is highest (0.70) at the upper end of that range. Unaveraged, it is under 0.002, as in a gap or a very light band, from about −2.03 to −1.38 eV."]}, "run_times": {"this_property": ["Our DFT code, r²SCAN+rVV10 single point with density of states, 2 runs (22 atoms, 243 k-points, 1,156-point k-mesh for the density of states): 3.9 to 9.0 min each on 16 vCPUs.", "Of these, the runs added for the analysis of the shells (methods run: r²SCAN+rVV10) used 62 vCPU-minutes.", "Of these, the runs added for the analysis of the Fermi level (methods run: r²SCAN+rVV10) used 2.4 vCPU-hours.", "A calculation may also rest on runs that weren't added for it."]}}